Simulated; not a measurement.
{"formula": "ScMo", "space_group": "P4/nmm", "property": "Bader charges", "method": {"name": "r²SCAN, with Bader's analysis of the density", "program": "our DFT code", "known_error": "In our tests on over 100 crystals, our DFT code's and VASP's mean charges of an element differed by 0.01 e in the median, and by about 0.3 e at most, in perchlorates, where our DFT code's match a calculation with all the electrons."}, "notes": ["A Bader charge is not an oxidation state: in a salt it's usually smaller, and in an alloy it also counts how the atoms share the space.", "Our own script averages the atoms' charges, and gives any maximum of the density on a bond between two like atoms of a non-metal or metalloid to those atoms.", "Electrons between the atoms, as in an electride, count as an atom's unless the density has a maximum there."], "structure": {"origin_choice": 2, "cell": {"a": 3.218, "c": 7.548}, "sites": [["Sc", "2c", 0.25, 0.25, 0.1739], ["Mo", "2c", 0.25, 0.25, 0.5921]], "relaxed_in": "r²SCAN", "starting_structure": "a calculated one from the Alexandria database"}, "values": {"mean_charges_e": {"Sc": 1.16, "Mo": -1.16}, "mean_basin_volumes_Å3": {"Sc": 14.5, "Mo": 24.6}}, "ground_state": {"method": "r²SCAN", "program": "our DFT code", "energy_above_hull_meV_per_atom": 19, "magnetic_order": "none"}, "run_times": {"this_property": ["Our DFT code, r²SCAN single point with Bader charges (4 atoms, 2,700 k-points): 19 s on 4 vCPUs (AMD EPYC)."]}}